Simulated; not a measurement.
{"formula": "Fr2PuO4", "space_group": "I4/mmm", "property": "orbital make-up of the electronic states", "method": {"name": "r²SCAN+U (U = 1 eV on Pu), with Löwdin's projections of the states", "program": "dft", "known_error": "We haven't tested it with a U on an f shell, and without a U another choice of orbitals often changes a share by 10 to 60% of itself, and typically moves a centre by 0.1 eV, or by 0.3 for an early metal's d and 0.7 for a metal's p."}, "notes": ["The DFT code projects the states on free atoms' orbitals, made orthogonal by Löwdin's method, and our own script averages over energy, so counts and shares are approximate.", "A shell's centre is the mean energy of the middle 80% of its filled states, over all its element's atoms, and its marks are the means around their 10% and 90% points. Its count includes its share of the bonds, so a formally empty shell has one too.", "What a shell has below the lowest energy that is counted, as in the 2s bands of N, O and F, is left out, so its count can be short.", "Energies are from the valence-band top, and states are counted down to −12 eV. A shell may have gaps between its marks, so its centre is a mean and needn't be a level. Weight in a distant band can pull a mark far out, and the centre too.", "The U lowers the filled states of the shell that it acts on and raises the empty ones, so these figures depend on its size.", "In reality the 5f states of Pu are much changed by spin–orbit coupling and by correlation, which are left out, so their figures are only a rough guide.", "The shares of the highest filled and the lowest empty state are means over any states that are degenerate with them. Those within 0.3 eV can differ, since a flatter band nearby can outweigh that state.", "The rest of the states lies in shells that aren't named, such as most elements' outer s, or in no orbital, as between the atoms. Most metals' empty p shells aren't projected on, so their neighbours' counts and shares take in part of that weight.", "The d shell of Pu is wide enough to take in part of the neighbours' states, so its weight in the filled states can be too high.", "The remaining notes are on the crystal's structure and ground state.", "Nearly all the compounds of Fr from which the hull is built are copies of like elements' compounds, so a missing competing phase is likelier than usual.", "r²SCAN+U can choose the wrong magnetic order, or give one to a crystal that really has none."], "caution": "The crystal's structure or ground state is in some doubt; see the notes after the results.", "values": {"filled_shells": {"Pu 6d": {"electrons_per_atom": 1.7, "centre_eV": -3.71, "lower_mark_eV": -6.9, "upper_mark_eV": -2.0}, "Pu 5f": {"electrons_per_atom": 4.7, "centre_eV": -2.13, "lower_mark_eV": -3.2, "upper_mark_eV": -0.6}, "O 2p": {"electrons_per_atom": 4.6, "centre_eV": -2.45, "lower_mark_eV": -4.2, "upper_mark_eV": -0.8}}, "shares_within_0.3_eV_of_the_valence_band_top_percent": {"O 2p": 52, "Pu 5f": 43, "Pu 6d": 1, "the rest": 5}, "shares_within_0.3_eV_of_the_conduction_band_bottom_percent": {"Pu 5f": 84, "O 2p": 12, "Pu 6d": 1, "the rest": 3}, "shares_of_the_highest_filled_state_percent": {"O 2p": 57, "Pu 5f": 37, "the rest": 7}, "shares_of_the_lowest_empty_state_percent": {"Pu 5f": 92, "O 2p": 5, "the rest": 3}}, "structure": {"cell": {"a": 4.428, "c": 15.357}, "sites": [["Fr", "4e", 0, 0, 0.3484], ["Pu", "2a", 0, 0, 0], ["O", "4c", 0, 0.5, 0], ["O", "4e", 0, 0, 0.1215]], "relaxed_in": "r²SCAN+U (U = 1 eV on Pu)", "starting_structure": "a guess, made by putting other elements into another crystal's structure, with its cell estimated from like compounds, by learned potentials and a fit to DFT's volumes"}, "ground_state": {"method": "r²SCAN+U", "program": "dft", "energy_above_hull_meV_per_atom": 0, "magnetic_order": "antiferromagnetic"}, "notes_on_the_results": {"notes": ["The remaining notes are on the crystal's structure and ground state.", "The ground state's moments on plutonium are the spins alone, without the orbital moments that spin–orbit coupling brings. The real moments on plutonium, and their order, may be quite different, or they may vanish.", "An order of the f orbitals strains the crystal by up to 0.3% and shifts atoms by up to 0.03 Å, which is averaged out in the structure that is given.", "The electrons with a U may settle in several states, and this is the lowest that a search found in this cell."]}, "run_times": {"this_property": ["r²SCAN+U single point with density of states (14 atoms, 80 k-points, 720-point k-mesh for the density of states, spin-polarised): 2.1 min on 16 vCPUs (Intel Xeon)."]}}